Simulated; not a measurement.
{"formula": "Fe4Rh4Pt5", "space_group": "I4/m", "property": "orbital make-up of the electronic states", "method": {"name": "r²SCAN, with Löwdin's projections of the states", "program": "our DFT code", "known_error": "In our tests on 61 crystals, our DFT code and VASP agreed within 0.05 eV on a centre and 1 point on a share nine times in ten, but another choice of orbitals often changes a share by 10 to 60% of itself, and typically moves a centre by 0.1 eV, or by 0.3 for an early metal's d and 0.7 for a metal's p."}, "notes": ["Our DFT code projects the states on free atoms' orbitals, made orthogonal by Löwdin's method, and our own script averages over energy, so counts and shares are approximate.", "A shell's centre is the mean energy of the middle 80% of its filled states, over all its element's atoms, and its marks are the means around their 10% and 90% points. Its count includes its share of the bonds, so a formally empty shell has one too.", "Energies are from the Fermi level, and states are counted down to −12 eV. A shell may have gaps between its marks, so its centre is a mean and needn't be a level. Weight in a distant band can pull a mark far out, and the centre too.", "Densities of states are of both spins, and are converged to about 5%, except beside narrow peaks and in dips. Those at the Fermi level are averaged over about 0.1 eV, so beside a steep edge they take in its tail.", "The rest of the states lies in shells that aren't named, such as most elements' outer s, or in no orbital, as between the atoms. Most metals' empty p shells aren't projected on, so their neighbours' counts and shares take in part of that weight.", "These states are calculated without spin–orbit coupling, which would split Pt 5d.", "The remaining notes are on the crystal's structure and ground state.", "r²SCAN puts the magnetic metals Cr, Fe and Co too low in energy beside many of their compounds, so one that has been made can seem unstable, most of all where that element is among its competing phases.", "The magnetic orders were compared without spin–orbit coupling, which is strong on Rh, and can change which is lowest.", "r²SCAN can give a metal moments that are too large, or that the real one lacks, and can choose the wrong order."], "caution": "The crystal's structure or ground state is in some doubt; see the notes after the results.", "structure": {"cell": {"a": 9.74, "c": 3.874}, "sites": [["Fe", "8h", 0.1435, 0.2342, 0], ["Rh", "8h", 0.0842, 0.614, 0], ["Pt", "2a", 0, 0, 0], ["Pt", "8h", 0.306, 0.4472, 0]], "relaxed_in": "r²SCAN", "starting_structure": "a calculated one from the Alexandria database"}, "values": {"filled_shells": {"Fe 3d": {"electrons_per_atom": 6.4, "centre_eV": -3.71, "lower_mark_eV": -5.7, "upper_mark_eV": -1.1}, "Rh 4d": {"electrons_per_atom": 8.3, "centre_eV": -2.62, "lower_mark_eV": -5.2, "upper_mark_eV": -0.6}, "Pt 5d": {"electrons_per_atom": 9.0, "centre_eV": -3.74, "lower_mark_eV": -6.1, "upper_mark_eV": -1.2}}, "states_at_the_fermi_level_per_eV_per_atom": 0.77, "mean_states_per_eV_per_atom_in_ranges_from_the_fermi_level": {"−1.5 to 0 eV": 1.1, "−0.3 to 0 eV": 0.88, "0 to 0.3 eV": 0.72, "0 to 1.5 eV": 0.89}, "shares_at_the_fermi_level_percent": {"Rh 4d": 42, "Pt 5d": 24, "Fe 3d": 22, "the rest": 12}, "states_at_the_fermi_level_per_eV_per_atom_of_its_element": {"Fe 3d": 0.56, "Rh 4d": 1.04, "Pt 5d": 0.47}}, "ground_state": {"method": "r²SCAN", "program": "our DFT code", "energy_above_hull_meV_per_atom": 51, "magnetic_order": "ferromagnetic", "kind_of_order_is_decided_in_this_method": false}, "notes_on_the_results": {"notes": ["Within 1.5 eV of the Fermi level the density of states, per eV and atom and averaged over about 0.1 eV, is highest (1.52) at the lower end of that range. Within 1.5 eV of the Fermi level it is lowest (0.63) at +0.35 eV.", "The remaining notes are on the crystal's structure and ground state.", "The magnetic order is undecided, since the lowest states are too close to rank with confidence."]}, "run_times": {"this_property": ["Our DFT code, r²SCAN single point with density of states (13 atoms, 10×10×10 k-mesh, 18×18×18 k-mesh for the density of states, spin-polarised): 8.0 min on 16 vCPUs (Intel Xeon)."]}}